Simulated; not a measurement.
{"formula": "BiAlO3", "space_group": "R-3", "property": "one free layer's structure and bands, and the energy to peel it off the crystal", "method": {"name": "r²SCAN+rVV10, with HSE06 for the gap that is marked so", "program": "dft", "known_error": "In our tests its exfoliation energies lay within the wide scatter of measurements for three crystals and 35% under the one measurement for a fourth, the gaps of 11 monolayers were on average a fifth narrower than tunnelling spectra give on a substrate (which itself narrows them), and the ionisation energies of three dichalcogenides were within 0.15 eV of the usual values on a substrate, so that with the narrow gaps their affinities came out 0.4 to 0.6 eV too large, while wide-gap BN's ionisation energy was 1.5 eV too small. Those tests were all without HSE06."}, "notes": ["The layer's other figures leave out spin–orbit coupling.", "The layer was relaxed with about 14 Å of vacuum between its images, keeping its symmetry, and wasn't tested for distortions or unstable vibrations. Its cell is converged to about 0.3% by its stress, with any steps made between relaxations in fixed cells.", "The space group and the ground state are the bulk crystal's, as are the sizes of the errors in the later notes, though their warnings about the method hold for the layer too.", "The remaining notes are on the crystal's structure and ground state.", "Without spin–orbit coupling, a wide gap in r²SCAN+rVV10 of an oxide of Bi is typically within about 10% of the measured edge of absorption."], "caution": "Some of these results are doubtful; see the notes after them.", "values": {"exfoliation_energy_meV_per_Å2": 17.7, "exfoliation_energy_meV_per_atom": 38, "layer_band_gap_eV": 4.16, "layer_gap_is_direct": null, "layer_least_direct_gap_eV": 4.17, "layer_least_direct_gap_at": "Γ", "layer_band_gap_hse06_eV": 4.5, "layer_band_gap_with_spin_orbit_eV": 3.99, "layer_ionisation_energy_eV": 4.83, "layer_electron_affinity_eV": 0.66, "layer_magnetic_order": "none", "layer_thickness_between_outermost_nuclei_Å": 4.1, "layer_strain_when_freed_percent": -0.4, "layer_spacing_in_the_crystal_Å": 6.57, "shortest_contact_between_layers_Å": 3.8}, "structure": {"free_layer": {"layer_group_in_its_standard_setting": "p-31m", "cell": {"a": 4.955, "b": 4.955, "gamma": 120.0}, "columns": ["element", "x", "y", "height_Å"], "atoms": [["Bi", 0.0, 0.0, -2.051], ["Bi", 0.0, 0.0, 2.051], ["Al", 0.3333, 0.6667, 0.0], ["Al", 0.6667, 0.3333, 0.0], ["O", 0.0, 0.3644, -1.041], ["O", 0.3644, 0.0, -1.041], ["O", 0.6356, 0.6356, -1.041], ["O", 0.0, 0.6356, 1.041], ["O", 0.3644, 0.3644, 1.041], ["O", 0.6356, 0.0, 1.041]], "relaxed_in": "r²SCAN+rVV10"}, "bulk_crystal": {"cell": {"a": 4.976, "c": 19.699}, "sites": [["Bi", "6c", 0, 0, 0.1037], ["Al", "6c", 0, 0, 0.3335], ["O", "18f", 0.0002, 0.3655, 0.9472]], "relaxed_in": "r²SCAN+rVV10", "starting_structure": "a calculated one from the Open Quantum Materials Database"}}, "ground_state": {"method": "r²SCAN+rVV10", "program": "dft", "energy_above_hull_meV_per_atom": 64, "magnetic_order": "none"}, "notes_on_the_results": {"notes": ["The layer's gap comes out indirect, with its valence top at Γ and its conduction bottom at M, but by under 0.1 eV, too little for the method to settle.", "In HSE06, by the DFT code, at the same positions and without spin–orbit coupling, the layer's gap is 4.50 eV, direct or nearly so. The crystal's gap in HSE06 is 4.07 eV.", "In the DFT code's r²SCAN+rVV10, the layer's gap is 3.99 eV with spin–orbit coupling and 4.14 eV without.", "The shortest contact between the crystal's layers is Bi–Bi, which may be partly a chemical bond, unlike those in the van der Waals crystals of our tests.", "The remaining notes are on the crystal's structure and ground state.", "Another structure of this formula, a measured one (COD 4002369) in space group R3c, lies 34 meV per atom below the crystal."]}, "run_times": {"this_property": ["r²SCAN+rVV10 single point, 5 runs (10 atoms): from 7 s to 11 s (both of those: 5×5×5 k-mesh) on 4 vCPUs (AMD EPYC), summing to 43 s.", "r²SCAN+rVV10 relaxation in a fixed cell, 3 runs (10 atoms, 25 k-points, cell with vacuum, 5 steps): 10 to 12 s each on 4 vCPUs (AMD EPYC), summing to 33 s.", "r²SCAN+rVV10 single point with band energies, 5 runs (10 atoms, 25 k-points, cell with vacuum): from 10 s (bands at 30 k-points) to 13 s (bands at 22 k-points) on 4 vCPUs (AMD EPYC), summing to 57 s.", "HSE06 single point with band energies, 2 runs (10 atoms): 10 s (16 k-points, bands at 3 k-points, cell with vacuum) and 11 s (49 k-points, bands at 4 k-points) on 16 vCPUs (AMD EPYC).", "r²SCAN+rVV10+SOC single point with band energies, 2 runs (10 atoms, 32 k-points, cell with vacuum): 8 s (bands at 9 k-points) and 14 s (with a search for the band edges over many further k-points) on 16 vCPUs (AMD EPYC).", "Together these used 20 vCPU-minutes."]}}